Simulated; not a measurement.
{"formula": "TiS2", "space_group": "R-3m", "property": "phonon spectrum", "method": {"name": "harmonic phonons by finite displacements in r²SCAN+rVV10", "program": "Our DFT code for the forces and phonopy 4.13 for the interpolation, with our own scripts for the force constants and sums", "known_error": "In our tests of r²SCAN, 11 of 136 crystals with a measured structure had an imaginary mode, and in 7 crystals whose lowest mode was at 20i to 73i cm⁻¹, VASP's lay within 9 cm⁻¹ of it."}, "notes": ["The force constants are from frozen waves at 8 distinct wavevectors, on a superlattice that is at least 13 Å across. The softest waves were calculated again with more k-points.", "The band gap in r²SCAN+rVV10 is too small for Born charges, so the LO–TO splitting is left out near Γ, and the top of each band of modes may be too low. So may the highest frequency, and any gap between the bands may be too wide or not be real.", "The zone's boundary is listed only where a wave doubles the cell.", "The dispersion's lines are in the reciprocal axes of the conventional cell, and run from Γ up to the wave that doubles the primitive cell. A point with * is interpolated, which is least sure for the lowest branches, and can make a real mode imaginary. Without the LO–TO splitting, its longitudinal modes may be too low at ζ = 0, and any interpolated point is less sure.", "A negative frequency is an imaginary one.", "Wavevectors q are in the reciprocal axes of the conventional cell."], "caution": "Some of these results are doubtful; see the notes after them.", "structure": {"cell": {"a": 3.41, "c": 18.91}, "sites": [["Ti", "3a", 0, 0, 0], ["S", "6c", 0, 0, 0.4076]], "relaxed_in": "r²SCAN+rVV10", "starting_structure": "a calculated one from the Materials Project"}, "values": {"has_imaginary_modes": true, "most_imaginary_frequency_cm-1": -38, "most_imaginary_at": "q = (1/2, 0, 1/2)", "highest_frequency_cm-1": 403, "optical_frequencies_at_gamma_cm-1": [135, 135, 247, 247, 342, 378], "frequencies_at_zone_boundary_cm-1": {"q = (1/2, 0, 1/2)": [-38, 90, 185, 211, 243, 275, 291, 336, 387], "q = (0, 0, 3/2)": [-24, -24, 56, 137, 137, 248, 248, 334, 403], "q = (0, 1/2, 1)": [-22, 89, 187, 200, 242, 288, 289, 337, 368]}, "dispersion_cm-1": {"(ζ, 0, 0)": {"ζ = 0": [0, 0, 0, 135, 135, 247, 247, 342, 378], "ζ = 3/8*": [54, 87, 170, 199, 248, 282, 290, 331, 397], "ζ = 1/2*": [-35, 90, 185, 208, 243, 278, 290, 337, 383], "ζ = 3/4": [71, 84, 155, 167, 246, 270, 322, 326, 378], "ζ = 9/8*": [51, 60, 101, 141, 244, 245, 254, 333, 383], "ζ = 3/2": [-22, 89, 187, 200, 242, 288, 289, 337, 368]}, "(ζ, ζ, 0)": {"ζ = 0": [0, 0, 0, 135, 135, 247, 247, 342, 378], "ζ = 1/6*": [59, 116, 183, 207, 243, 273, 323, 324, 368], "ζ = 1/4": [82, 167, 221, 240, 252, 272, 313, 326, 361], "ζ = 1/3*": [76, 208, 217, 248, 254, 264, 332, 334, 344], "ζ = 1/2": [-22, 89, 187, 200, 242, 288, 289, 337, 368]}, "(0, 0, ζ)": {"ζ = 0": [0, 0, 0, 135, 135, 247, 247, 342, 378], "ζ = 3/8*": [-9, -9, 21, 135, 135, 247, 247, 340, 383], "ζ = 3/4*": [-17, -17, 39, 136, 136, 247, 247, 336, 392], "ζ = 9/8*": [-22, -22, 51, 137, 137, 248, 248, 334, 400], "ζ = 3/2": [-24, -24, 56, 137, 137, 248, 248, 334, 403]}}, "density_of_states": {"bin_width_cm-1": 25, "percent_of_modes": [1, 2, 4, 10, 3, 3, 5, 7, 8, 13, 7, 10, 8, 10, 6, 5, 0], "percent_imaginary": 0.3}, "mean_frequency_cm-1": null, "zero_point_energy_meV_per_atom": null, "vibrational_entropy_J_per_K_mol_atoms": null, "isochoric_heat_capacity_J_per_K_mol_atoms": null}, "ground_state": {"method": "r²SCAN+rVV10", "program": "our DFT code", "energy_above_hull_meV_per_atom": 27, "magnetic_order": "none"}, "notes_on_the_results": {"notes": ["With so small a gap the electrons are smeared by 0.15 eV, as a metal's are, which can put some of them across it.", "There are imaginary modes at 3 of the 8 wavevectors that were calculated. The lowest calculated mode is 38i cm⁻¹ at q = (1/2, 0, 1/2). It has 90% of its kinetic energy on Ti and 10% on S, and moves the atoms mostly perpendicular to c. Ti moves furthest. So the crystal would distort at 0 K, unless zero-point motion prevents it. Heat can make such a structure stable, which harmonic phonons can't show.", "The sums over the modes don't count as values, since they need every mode to be real. With every imaginary mode, which is 0.3% of all, taken as a real one of the same size, the sums over the zone give a mean frequency of 231 cm⁻¹, a zero-point energy of 43.0 meV per atom, and at 298 K an entropy of 27.0 and a heat capacity of 22.2 J/(K·mol of atoms).", "The remaining notes are on the crystal's structure and ground state.", "The crystal's relaxation moved far from the starting structure.", "The crystal lies 27 meV per atom above another structure of this formula, one from the Materials Project in space group P-3m1.", "In r²SCAN+rVV10, a gap as narrow as this crystal's is often half the real one, or less."]}, "run_times": {"this_property": ["Our DFT code, r²SCAN+rVV10 single point (3 atoms, 3,136 k-points): 9 s on 4 vCPUs (AMD EPYC).", "Our DFT code, r²SCAN+rVV10 single point, 37 runs: from 10 s (3 atoms, 6,912 k-points) to 71 s (6 atoms, 3,456 k-points) on 16 vCPUs (AMD EPYC), summing to 24 min.", "phonopy, phonon spectrum and thermal properties from given force constants (3 atoms): 2 s on 4 vCPUs (AMD EPYC).", "phonopy, phonon density of states from given force constants (3 atoms): 2 s on 4 vCPUs (AMD EPYC).", "phonopy, phonon dispersion from given force constants (3 atoms): 1 s on 4 vCPUs (AMD EPYC).", "Together these used 6.3 vCPU-hours."]}}